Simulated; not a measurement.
{"formula": "Ga3AlN4", "space_group": "Cm", "property": "spontaneous polarisation and its reversal", "method": {"name": "r²SCAN, by the Berry phase along a path from a relaxed non-polar structure, at 0 K", "program": "The DFT code, with our own scripts for that structure, the path, the branch and the barrier", "known_error": "No measurement tests this route's polarisation, but those of 22 ferroelectric phases were typically 28% from the measured ones in our tests."}, "notes": ["The polarisation by this route is the change from the reference, a non-polar structure halfway to the reversed crystal, on the one branch that the Berry phase follows over 7 points of a path from there to the crystal, which are interpolated and not relaxed. It is the charge that this route carries, and one that moves other atoms, or turns whole molecules, can give another size or the opposite sign.", "A reference has to be non-polar with this model's order of the atoms, which can rule out the usual route, so the disordered alloy's barrier may be far lower. Two orders of one nitride alloy gave us 169 and 404 meV per atom.", "The components add as vectors along the cell's oblique axes, and so aren't projections.", "The reference was relaxed with its symmetry held, and is given with its own axes, origin and order of sites.", "The ideal field comes from the path's steepest slope of the energy against the polarisation, with the whole crystal turning over at once. Real crystals switch at far lower fields, by moving the walls between domains, if they don't break down first.", "Of four far references that were found, DFT was given only the two that a learned potential, PET-OMat, chose after relaxing each itself. No value here is the potential's.", "The remaining notes are on the crystal's structure and ground state.", "The gap in r²SCAN is typically 20 to 30% too narrow, by our tests."], "caution": "Some of these results are doubtful; see the notes after them.", "structure": {"cell": {"a": 11.647, "b": 3.164, "c": 5.477, "beta": 118.05}, "sites": [["Ga", "2a", 0, 0, 0], ["Ga", "2a", 0.2487, 0, 0.5817], ["Ga", "2a", 0.498, 0, 0.4964], ["Al", "2a", 0.7482, 0, 0.0808], ["N", "2a", 0.1908, 0, 0.1837], ["N", "2a", 0.4379, 0, 0.7712], ["N", "2a", 0.6879, 0, 0.6937], ["N", "2a", 0.9332, 0, 0.2651]], "relaxed_in": "r²SCAN", "starting_structure": "an ordered model of a disordered alloy, made by putting other elements into a structure from the Materials Project or the Crystallography Open Database and relaxing it with the learned potential PET-OMat"}, "values": {"spontaneous_polarisation_μC_per_cm2": null, "switching_barrier_upper_bound_meV_per_atom": 497, "polar_well_depth_upper_bound_meV_per_atom": null, "ideal_switching_field_upper_bound_MV_per_cm": 192, "polarisation_by_this_route_μC_per_cm2": 135, "its_components_along_the_axes_μC_per_cm2": {"a": 152, "c": 71.7}, "quanta_between_branches_μC_per_cm2": {"a": 210, "c": 98.5}, "shifts_along_the_polarisation_Å": {"Ga1": 0.64, "Ga2": 0.63, "Ga3": 0.62, "Al": 0.62, "N1": 0.03, "N2": -0.03, "N3": 0.0, "N4": -0.01}, "reference_band_gap_eV": 1.51, "reference_energy_above_the_crystal_meV_per_atom": 416, "reference_structure": {"space_group": "Cmmm", "cell": {"a": 5.905, "b": 8.353, "c": 2.952}, "sites": [["Ga", "2a", 0, 0, 0], ["Ga", "4f", 0.25, 0.25, 0.5], ["Al", "2b", 0.5, 0, 0], ["N", "4h", 0.2569, 0, 0.5], ["N", "4i", 0, 0.2534, 0]]}}, "ground_state": {"method": "r²SCAN", "program": "dft", "energy_above_hull_meV_per_atom": 4, "magnetic_order": "none"}, "notes_on_the_results": {"notes": ["The polarisation is given as this route's and not as the crystal's, since a path with a barrier of over 300 meV per atom doesn't show that a field could reverse the crystal.", "The shifts of the crystal's sites run from the reference to the crystal, and are measured from the mean of the N atoms. The largest shift in any direction is 0.79 Å, of Ga.", "The path has a hump, 58% of the way from the crystal to the reference. It may be far smaller or absent on a better path, and another route could be easier. Without the hump, the barrier would be the reference's own height.", "The path has a gap at every point that was calculated.", "Another reference, in space group I4/mmm, lies 417 meV per atom above the crystal. Its unrelaxed path's barrier is 498 meV per atom. It gives the same polarisation.", "The reference lies so high that it says little of how firmly the crystal is polar, and no depth is given for the polar well.", "The search went on to far references, which take a large shear, or a shift of over 1.2 Å for some atom or 0.56 Å as a root mean square. Their paths' values are printed only for comparison, since a real crystal may well not switch by so long a route.", "A far one, in space group P-1, lies 461 meV per atom above the crystal. Its unrelaxed path's barrier is 461 meV per atom, and it carries 74.1 μC/cm².", "A far one, in space group P-1, lies 505 meV per atom above the crystal. Its unrelaxed path's barrier is 505 meV per atom, and it carries 74.0 μC/cm²."]}, "run_times": {"this_property": ["r²SCAN relaxation, 4 runs (8 atoms): from 7 s (128 k-points, 4 steps) to 11 s (120 k-points, 10 steps) on 4 vCPUs (AMD EPYC), summing to 35 s.", "r²SCAN relaxation, 4 runs (8 atoms): from 6 s (120 k-points, 4 steps) to 10 s (112 k-points, 12 steps) on 16 vCPUs (AMD EPYC), summing to 35 s.", "r²SCAN single point, 4 runs (8 atoms): from 8 s (540 k-points) to 10 s (468 k-points) on 4 vCPUs (AMD EPYC), summing to 37 s.", "r²SCAN single point with band energies, 7 runs (8 atoms): from 5 s (128 k-points, bands at 90 k-points) to 7 s (120 k-points, bands at 14 k-points) on 4 vCPUs (AMD EPYC), summing to 40 s.", "r²SCAN single point with band energies, 2 runs (8 atoms): 7 s (120 k-points, bands at 346 k-points) and 8 s (112 k-points, bands at 364 k-points) on 16 vCPUs (AMD EPYC).", "r²SCAN single point with Berry-phase polarisation, 4 runs (8 atoms): from 25 s (864 k-points) to 57 s (847 k-points) on 4 vCPUs (AMD EPYC), summing to 2.7 min.", "r²SCAN single point with Berry-phase polarisation, 29 runs (8 atoms): from 16 s to 34 s (both of those: 847 k-points) on 16 vCPUs (AMD EPYC), summing to 12 min.", "The learned potential PET-OMat, screening of polarisation-switching paths (8 atoms, 4 paths): 18 s on 4 vCPUs (Intel Xeon).", "Together these used 3.9 vCPU-hours."]}}